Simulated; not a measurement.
{"formula": "RbAgNb4P2S20", "space_group": "P1", "property": "orbital make-up of the electronic states", "method": {"name": "r²SCAN+rVV10, with Löwdin's projections of the states", "program": "our DFT code", "known_error": "In our tests on 61 crystals, our DFT code and VASP agreed within 0.05 eV on a centre and 1 point on a share nine times in ten, but another choice of orbitals often changes a share by 10 to 60% of itself, and typically moves a centre by 0.1 eV, or by 0.3 for an early metal's d and 0.7 for a metal's p."}, "notes": ["Our DFT code projects the states on free atoms' orbitals, made orthogonal by Löwdin's method, and our own script averages over energy, so counts and shares are approximate.", "A shell's centre is the mean energy of the middle 80% of its filled states, over all its element's atoms, and its marks are the means around their 10% and 90% points. Its count includes its share of the bonds, so a formally empty shell has one too.", "Energies are from the valence-band top, and states are counted down to −12 eV, or −17 for Rb 4p, Nb 4d, P 3p and S 3p. A shell may have gaps between its marks, so its centre is a mean and needn't be a level. Weight in a distant band can pull a mark far out, and the centre too.", "The shares of the highest filled and the lowest empty state are means over any states that are degenerate with them. Those within 0.3 eV can differ, since a flatter band nearby can outweigh that state.", "The rest of the states lies in shells that aren't named, such as most elements' outer s, or in no orbital, as between the atoms. Most metals' empty p shells aren't projected on, so their neighbours' counts and shares take in part of that weight.", "These states are calculated without spin–orbit coupling, which would split Rb 4p.", "The remaining notes are on the crystal's structure and ground state.", "r²SCAN+rVV10 puts Cu's and Ag's filled d levels too high, so such a compound's gap is typically 0.6 to 1.1 eV too narrow, and can close."], "values": {"filled_shells": {"Rb 4p": {"electrons_per_atom": 6.0, "centre_eV": -11.39, "lower_mark_eV": -11.8, "upper_mark_eV": -11.3}, "Ag 4d": {"electrons_per_atom": 9.8, "centre_eV": -3.26, "lower_mark_eV": -4.5, "upper_mark_eV": -1.9}, "Nb 4d": {"electrons_per_atom": 4.0, "centre_eV": null, "lower_mark_eV": null, "upper_mark_eV": -0.3}, "P 3p": {"electrons_per_atom": 2.8, "centre_eV": null, "lower_mark_eV": null, "upper_mark_eV": -4.4}, "S 3p": {"electrons_per_atom": 4.3, "centre_eV": -3.71, "lower_mark_eV": -7.0, "upper_mark_eV": -1.3}}, "shares_within_0.3_eV_of_the_valence_band_top_percent": {"Nb 4d": 68, "S 3p": 27, "Ag 4d": 1, "the rest": 4}, "shares_within_0.3_eV_of_the_conduction_band_bottom_percent": {"S 3p": 55, "Nb 4d": 32, "P 3p": 1, "the rest": 12}, "shares_of_the_highest_filled_state_percent": {"Nb 4d": 68, "S 3p": 28, "the rest": 3}, "shares_of_the_lowest_empty_state_percent": {"S 3p": 55, "Nb 4d": 33, "P 3p": 1, "the rest": 11}}, "structure": {"cell": {"a": 7.062, "b": 7.185, "c": 12.929, "alpha": 89.43, "beta": 76.33, "gamma": 89.38}, "sites": [["Rb", "1a", 0.0035, -0.0021, -0.0023], ["Ag", "1a", 0.9506, 0.9999, 0.5569], ["Nb", "1a", 0.4399, 0.4335, 0.6654], ["Nb", "1a", 0.4416, 0.4278, 0.9576], ["Nb", "1a", 0.4465, 0.5634, 0.1658], ["Nb", "1a", 0.4469, 0.5677, 0.4555], ["P", "1a", 0.2319, 0.8896, 0.3352], ["P", "1a", 0.6544, 0.1087, 0.7818], ["S", "1a", -0.0105, 0.0448, 0.3637], ["S", "1a", 0.1574, 0.5847, 0.6103], ["S", "1a", 0.1612, 0.5798, 0.0838], ["S", "1a", 0.182, 0.6035, 0.3442], ["S", "1a", 0.1855, 0.3885, 0.844], ["S", "1a", 0.2195, 0.3183, 0.13], ["S", "1a", 0.2228, 0.3235, 0.552], ["S", "1a", 0.314, 0.6442, 0.8291], ["S", "1a", 0.3939, 0.9208, 0.1816], ["S", "1a", 0.3978, 0.924, 0.4437], ["S", "1a", 0.4849, 0.0759, 0.6758], ["S", "1a", 0.501, 0.0705, 0.9369], ["S", "1a", 0.5749, 0.3533, 0.2957], ["S", "1a", 0.6634, 0.6785, 0.5694], ["S", "1a", 0.67, 0.6679, 0.9933], ["S", "1a", 0.7012, 0.6104, 0.277], ["S", "1a", 0.7052, 0.3935, 0.777], ["S", "1a", 0.7253, 0.4067, 0.0411], ["S", "1a", 0.7295, 0.4171, 0.5115], ["S", "1a", 0.8974, 0.9524, 0.7507]], "relaxed_in": "r²SCAN+rVV10", "starting_structure": "a calculated one from the Materials Project"}, "ground_state": {"method": "r²SCAN+rVV10", "program": "our DFT code", "energy_above_hull_meV_per_atom": 0, "magnetic_order": "none"}, "notes_on_the_results": {"notes": ["Part of Nb 4d lies far down, among the s bands, which pull its lower mark down to −10.0 eV, and can pull its centre too, which comes out at −3.27 eV, so neither is given as a value.", "Part of P 3p lies far down, among the s bands, which pull its lower mark down to −13.7 eV, and can pull its centre too, which comes out at −8.40 eV, so neither is given as a value.", "The highest energy at which Rb 4p holds most of the states is −11.16 eV, and the next band begins 2.15 eV above that."]}, "run_times": {"this_property": ["Our DFT code, r²SCAN+rVV10 single point with density of states (28 atoms, 48 k-points, 320-point k-mesh for the density of states): 5.0 min on 16 vCPUs (Intel Xeon)."]}}